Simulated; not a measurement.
{"reaction": "SiBr4 + NH3 → SiBr3(NH2) + HBr", "what": "Exchange of Br in silicon tetrabromide with NH3, in the gas", "ligands": {"NH2": "amido"}, "about": "Each species is calculated as one uncharged molecule in vacuum, in its lowest form found, whatever its form in a real solid, liquid or vapour. Molecules are chosen to fill series, and some have never been made.", "series": ["Exchange of Br in MBr4 with NH3, in the gas", "Exchange of X in SiX4 with NH3, in the gas", "Exchange of Br in SiBr4 with a co-reactant, in the gas"], "method": {"program": "Our DFT code, in Gaussian basis sets, with all electrons and scalar relativity (X2C).", "structures": "Shapes, conformers and spins were searched with the learned potential OrbMol-v2. The lowest few of each spin were then relaxed in PBE0-D3(BJ), which also gave the harmonic vibrations. That used x2c-TZVPPall on C and H, and the energies' basis on other atoms.", "energies": "Single points on those structures, each with a search for lower electronic states, in x2c-TZVPPall (quadruple zeta from K on) with added diffuse functions, and with no counterpoise correction. Open shells are unrestricted, and so is a singlet where that lowers it. Each species has the spin that is lowest in ωB97M-V, which is the main method. ωB97M(2) is a double hybrid.", "CCSD(T)": "On restricted Hartree–Fock orbitals, in x2c-TZVPPall, plus MP2's change on going to x2c-QZVPPall with added diffuse functions. Hf to Hg instead have cc-pwCVTZ-PP and cc-pwCVQZ-PP, with core potentials. The valence is correlated, with any shells just under it, and the rest is frozen. It isn't extrapolated to a complete basis.", "ωB97M-V in PySCF": "A repeat in a second code, PySCF, on the same structures, in def2-TZVPPD, which has core potentials beyond Kr and otherwise no relativity.", "thermal_terms": "An ideal gas at 1 bar, of rigid rotors with PBE0-D3(BJ)'s unscaled harmonic vibrations. The entropy of modes under about 100 cm⁻¹ is damped by Grimme's formula. Only one conformer counts, so entropies and free energies of floppy molecules are rough. All the methods share these terms, and the spin–orbit shift.", "charges_and_bond_orders": "Intrinsic charges and spin populations come from our DFT code's own form of intrinsic atomic orbitals, and bond orders are Wiberg–Mayer indices in similar orbitals.", "spin_orbit_coupling": "Only degenerate radicals' first-order lowering is counted, from their PBE0 orbitals, or for a free atom from our DFT code's built-in PBE atom."}, "check_against_measurements": "On 30 measured exchange enthalpies (nearly all the mean, per ligand, of replacing all of a centre's halides, methyls or hydrides with HF or water), ωB97M-V is off by a mean of 5 kJ/mol (11%), and passes the marks that were set beforehand. Its changes between like molecules are 19% off, and 58 of the 58 clear ones have the right sign. The other methods' mean errors are PBE0-D3(BJ) 15% on 32, r²SCAN-D4 10% on 32, ωB97M(2) 9.7%, CCSD(T) 7.6%. Cases that the two ωB97M functionals were probably fitted to don't count for those.", "check_of_the_search": "Of 139 random reactions that were searched again, with 2.5 times the effort and other random starts, 0 of 263 species and 2 of 32 saddles came out over 4 kJ/mol lower. The largest fall in a barrier was 41 kJ/mol (13%). The reaction enthalpies moved by a mean of 0.1 kJ/mol (0.04%). That leaves out 1 whose repeat hadn't ended.", "products_less_reactants": {"enthalpy_at_298_K_kJ_per_mol": {"ωB97M-V": 10.3, "PBE0-D3(BJ)": 16.4, "r²SCAN-D4": 13.0, "ωB97M(2)": 12.8, "CCSD(T)": 10.4, "ωB97M-V in PySCF": 7.7}, "agreement": "The 6 values agree on its sign. They span 9 kJ/mol, or 84% of ωB97M-V's.", "its_parts_kJ_per_mol": {"ωB97M-V electronic energy": 19.9, "spin–orbit shift": 0.0, "PBE0-D3(BJ) zero-point energy": -9.3, "heating to 298 K": -0.3}, "PBE0-D3(BJ)_entropy_at_298_K_J_per_mol_K": 23, "ωB97M-V_Gibbs_energy_at_1_bar_kJ_per_mol": {"298 K": 4, "500 K": -2, "700 K": -8}, "D3(BJ)_dispersion's_part_of_PBE0's_value_kJ_per_mol": 1.6}, "barrier": {"path": "One step, in the reactant's spin, in which one molecule of the co-reactant binds to the centre, and passes a hydrogen to the leaving ligand's donor atom. No other mechanism was searched, and one may be faster. Any complex of the two reactants isn't calculated here. Where a Lewis acid meets a base such as NH3 or H2O, the barrier from their complex can be higher by 100 kJ/mol or more.", "search": "It's the lowest found in 16 tries with the learned potential OrbMol-v2, refined in PBE0-D3(BJ). It was followed downhill to both sides in PBE0-D3(BJ) too.", "check_against_measurements": "This kind of step is unchecked, as the check had no such case. A check on 9 measured activation energies (of β-hydride elimination from alkyls of B, Al and Ga, and of the decay of SiH4, Si2H6 and GeH4) missed its marks, as only 5 gave a saddle in PBE0. With ωB97M-V added for such saddles, 9 of the same cases give one, and ωB97M-V is off by a mean of 10 kJ/mol (6.3%), and most on Si2H6, whose saddle lies under its products. Its changes between like molecules are 83% off, and too few are clear for a verdict.", "from_the_separate_reactants_to_the_saddle_without_tunnelling": {"enthalpy_at_298_K_kJ_per_mol": {"ωB97M-V": 56.6, "PBE0-D3(BJ)": 49.5, "r²SCAN-D4": 51.4, "ωB97M(2)": 59.1, "CCSD(T)": 61.1, "ωB97M-V in PySCF": 54.2}, "agreement": "The 6 values agree on its sign. They span 12 kJ/mol, or 20% of ωB97M-V's.", "its_parts_kJ_per_mol": {"ωB97M-V electronic energy": 54.6, "spin–orbit shift": 0.0, "PBE0-D3(BJ) zero-point energy": 7.4, "heating to 298 K": -5.4}, "PBE0-D3(BJ)_entropy_at_298_K_J_per_mol_K": -141, "ωB97M-V_Gibbs_energy_at_1_bar_kJ_per_mol": {"298 K": 99, "500 K": 128, "700 K": 158}, "D3(BJ)_dispersion's_part_of_PBE0's_value_kJ_per_mol": -11.8}, "saddle_in_PBE0-D3(BJ)": {"imaginary_wavenumber_cm⁻¹": 127, "breaking": [{"bond": "N–H", "length_Å": 1.086, "order": 0.64}, {"bond": "Si–Br", "length_Å": 3.091, "order": 0.18}], "forming": [{"bond": "Br–H", "length_Å": 1.972, "order": 0.24}, {"bond": "Si–N", "length_Å": 1.844, "order": 0.62}], "moving_hydrogen's_intrinsic_charge_e": 0.31, "centre's_intrinsic_charge_e": 0.98, "atoms_Å": "Si 0.000 0.000 0.000; Br -0.896 -1.890 -0.585; Br 1.235 0.588 -1.775; Br 1.386 0.121 1.668; Br -2.140 -0.066 2.230; N -1.172 1.421 -0.084; H -1.826 1.206 0.756; H -0.690 2.309 0.030; H -1.677 1.436 -0.967"}}, "rates": {"method": "Transition-state theory for this one path, with no tunnelling or recrossing, for a free precursor molecule in 100 Pa of the co-reactant. It's capped where the step or its reverse would outrun the collisions of hard spheres 5 Å across. Where the two bind by over about 90 kJ/mol, most of the precursor can be held as their complex, and reacts more slowly than this. It's the forward rate alone, in the high-pressure limit, so a small molecule at a reactor's pressure can be far slower, and a surface far faster. The rates aren't checked against measurements, and an error of 10 kJ/mol changes one 8-fold at 300 °C. The methods share their entropies, whose error can be tenfold too, and isn't in the spread.", "200 °C": {"log10_of_the_rate_per_s": {"ωB97M-V": -3.7, "PBE0-D3(BJ)": -3.0, "r²SCAN-D4": -3.2, "ωB97M(2)": -4.0, "CCSD(T)": -4.2}, "spread_across_methods_in_powers_of_ten": 1.3, "in_ωB97M-V": {"set_by": "the saddle", "ΔH_kJ_per_mol": 56, "log10_of_the_prefactor_of_exp(−ΔH/RT)_per_s": 2.4}}, "300 °C": {"log10_of_the_rate_per_s": {"ωB97M-V": -2.6, "PBE0-D3(BJ)": -2.0, "r²SCAN-D4": -2.1, "ωB97M(2)": -2.8, "CCSD(T)": -3.0}, "spread_across_methods_in_powers_of_ten": 1.1, "in_ωB97M-V": {"set_by": "the saddle", "ΔH_kJ_per_mol": 56, "log10_of_the_prefactor_of_exp(−ΔH/RT)_per_s": 2.5}}, "400 °C": {"log10_of_the_rate_per_s": {"ωB97M-V": -1.8, "PBE0-D3(BJ)": -1.3, "r²SCAN-D4": -1.4, "ωB97M(2)": -2.0, "CCSD(T)": -2.2}, "spread_across_methods_in_powers_of_ten": 0.9, "in_ωB97M-V": {"set_by": "the saddle", "ΔH_kJ_per_mol": 56, "log10_of_the_prefactor_of_exp(−ΔH/RT)_per_s": 2.6}}}, "species": [{"species": "SiBr4", "name": "silicon tetrabromide", "formula": "Br4Si", "spin": "singlet", "starts_relaxed": {"by the learned potential": 16, "by DFT, until clearly higher": 3}, "in_PBE0-D3(BJ)": {"bonds_to_the_centre": [{"ligand": "Br", "count": 4, "distances_Å": {"Si–Br": 2.192}, "bond_order": 0.93, "relaxed_force_constant_N_per_m": 240, "ligand's_intrinsic_charge_e": -0.21}], "angles_degrees": {"Br–Si–Br": [109, 110]}, "centre's_charge_e": {"intrinsic": 0.84, "Bader": 2.66}, "dipole_moment_D": 0.0, "highest_filled_level_eV": -8.65, "orbital_gap_eV": 6.9, "zero_point_energy_kJ_per_mol": 13.7, "entropy_at_298_K_J_per_mol_K": 375, "strongest_harmonic_infrared_bands_[cm⁻¹,km/mol]": [[133, 3], [494, 386]], "atoms_Å": "Si 0.000 0.000 0.000; Br 0.519 -2.128 0.085; Br 0.071 0.687 -2.080; Br 1.431 1.149 1.199; Br -2.022 0.291 0.794"}}, {"species": "NH3", "name": "ammonia", "formula": "H3N", "smiles": "N", "spin": "singlet"}, {"species": "SiBr3(NH2)", "name": "aminotribromosilane", "formula": "H2Br3NSi", "spin": "singlet", "starts_relaxed": {"by the learned potential": 24, "by DFT, until clearly higher": 3}, "in_PBE0-D3(BJ)": {"bonds_to_the_centre": [{"ligand": "Br", "count": 2, "distances_Å": {"Si–Br": 2.198}, "bond_order": 0.92, "relaxed_force_constant_N_per_m": 235, "ligand's_intrinsic_charge_e": -0.24}, {"ligand": "Br", "count": 1, "distances_Å": {"Si–Br": 2.213}, "bond_order": 0.89, "relaxed_force_constant_N_per_m": 221, "ligand's_intrinsic_charge_e": -0.26}, {"ligand": "NH2", "count": 1, "distances_Å": {"Si–N": 1.687}, "bond_order": 0.91, "relaxed_force_constant_N_per_m": 428, "ligand's_intrinsic_charge_e": -0.31}], "angles_degrees": {"Br–Si–Br": [107, 112], "Br–Si–N": [108, 115]}, "centre's_charge_e": {"intrinsic": 1.06, "Bader": 2.83}, "dipole_moment_D": 2.2, "highest_filled_level_eV": -8.12, "orbital_gap_eV": 7.13, "zero_point_energy_kJ_per_mol": 79.2, "entropy_at_298_K_J_per_mol_K": 391, "strongest_harmonic_infrared_bands_[cm⁻¹,km/mol]": [[348, 94], [483, 344], [844, 72], [909, 99], [1563, 72]], "atoms_Å": "Si 0.000 0.000 0.000; Br -0.343 -1.808 -1.201; Br -1.974 0.933 0.361; Br 0.858 -0.484 1.965; N 1.111 0.964 -0.826; H 1.561 1.733 -0.358; H 1.006 1.121 -1.816"}}, {"species": "HBr", "name": "hydrogen bromide", "formula": "HBr", "smiles": "Br", "spin": "singlet"}], "run_times": ["search over shapes, conformers and spins, with the learned potential OrbMol-v2, 4 runs (2 to 7 atoms): 10 to 31 s each on 4 vCPUs (AMD EPYC).", "PBE0-D3(BJ) relaxations and vibrations, in our DFT code, 4 runs (2 to 7 atoms): 6 to 607 s each on 4 vCPUs (AMD EPYC).", "single points in four functionals, with PBE0's charges and bond orders, in our DFT code, 4 runs (2 to 7 atoms): 10 to 118 s each on 4 vCPUs (AMD EPYC).", "CCSD(T) in a triple-zeta basis, and MP2 in a quadruple-zeta one, in our DFT code, 3 runs (5 to 9 atoms): 52 to 205 s each on 16 vCPUs (AMD EPYC).", "CCSD(T) in a triple-zeta basis, and MP2 in a quadruple-zeta one, in our DFT code, 2 runs (2 to 4 atoms): 3 s each on 4 vCPUs (AMD EPYC).", "search for the saddle point, with the learned potential OrbMol-v2 (9 atoms): 66 s on 4 vCPUs (AMD EPYC).", "PBE0-D3(BJ) saddle search and vibrations, in our DFT code (9 atoms): 657 s on 8 vCPUs (AMD EPYC).", "single points in four functionals, with PBE0's charges and bond orders, in our DFT code (9 atoms): 116 s on 8 vCPUs (AMD EPYC)."]}